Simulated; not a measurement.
{"material": "amorphous SiO₂/largely crystalline HfO₂ with an oxide layer of 75% Ba and 25% Ta", "family": "dipole layers between amorphous silica and largely crystalline hafnia", "design": {"dopant": "Ta", "codopant": "Ba", "share": 75}, "added_cations_1e14_per_cm2": {"Ba": 5.44, "Ta": 1.81}, "method": "Learned potentials made this structure. NEP89 quenched the two films, and PET-MAD relaxed them, and then, with every mass set to 25 u, melted the middle of the stack at 5000 K, held it at 3200 K for 4.5 ps, cooled it to 1400 K in 9 ps and then to 100 K, and relaxed it. r²SCAN at 500 eV (PAW, Γ point, dipole correction) then relaxed it for up to 12 steps, towards 0.12 eV/Å. Atoms tagged 0 stayed where the potentials put them, and those tagged 2 moved as one body. The undoped stacks' and crystalline oxides' values were calculated beforehand in the DFT code, with the same PAW files. A threshold shift is the vacuum step of a blank, which is the same stack with a layer of HfO₂, less this stack's.", "check_against_measurements": "This method missed its check: for six elements, differences between mean shifts were 0.32 V off, where 0.25 was allowed and predicting no change gives 0.44. That supports a large change's direction, and not its size. The other quantities are unchecked. No measured shift was compared for Ba.", "limits": "There is no silicon channel, gate metal or fixed charge, and the layer was put at the interface by hand. The potentials have no explicit long-range electrostatics. PET-MAD's energies favour large dipoles more than r²SCAN's do, so it probably exaggerates differences between layers. The slab's free faces can set its gap. The melt's height is fixed by an assumed volume for each oxide, which the added thickness mostly repeats.", "note": "This is one small glass. Its step scatters from glass to glass by 0.6 to 1.2 V, depending on the layer, so only the mean of many is a prediction. A state's shares are as the DFT code divides it among the atoms, and another division would give other shares.", "zero_of_the_shifts": "The blank only adds HfO₂ to HfO₂, which should shift nothing, yet its vacuum step lies 0.26 ± 0.05 V from that of the stack with no layer, for an unknown cause. So the zero of these shifts is unsure by about that much, and those from the blank were mostly more negative than the measured ones.", "threshold_shift_of_all_cells_V": {"mean": -1.09, "standard_error": 0.079, "cells": 127, "mean_from_the_stack_with_no_layer": -0.825}, "r2SCAN": {"vacuum_step_hafnia_less_silica_eV": 0.032, "slab_gap_eV": 3.651, "highest_filled_state_shares": {"Si": 0.0, "O": 0.95, "Hf": 0.04, "Ta": 0.0, "Ba": 0.01}, "lowest_empty_state_shares": {"Si": 0.0, "O": 0.39, "Hf": 0.6, "Ta": 0.0, "Ba": 0.0}, "threshold_shift_V": -1.272, "largest_force_left_eV_per_angstrom": 0.088, "dopants": {"Ba": {"effective_coordination_number": 5.98, "oxygen_bond_angstrom": 2.705, "share_of_its_oxygens_on_Si": 0.43, "share_of_its_oxygens_on_Hf": 0.6}, "Ta": {"effective_coordination_number": 5.11, "oxygen_bond_angstrom": 1.941, "share_of_its_oxygens_on_Si": 0.45, "share_of_its_oxygens_on_Hf": 0.55}}, "Si_O_Si_bridges": 42, "oxygens_on_one_Si": 12, "O_O_bonds": 0}, "structure_from_the_learned_potentials": {"cell_angstrom": [10.5, 10.5, 30.0], "elements": "Si Si O O O O Si Si O Si Si Si O O Si O O O O O Si Si Si O Si Si O O Si Si O Si O O O O O Si Si O O O O O O O O O O O Si O Si O O O Si O O O Si O O O O O O O O Si Si O O O O O Hf Hf Hf O O O Hf O O O O O Hf O Hf O Hf O O O O Hf O O Hf O Hf Hf Hf O O Hf Hf O Hf O O O O O Hf O O O O O Hf Hf Hf O Hf O Hf O O O O O O Hf O O O O O Hf O Hf Ta O O Ba O O O Ta Ba Ba Ba O O O Ba O O Ba O", "tags": "1110111010001000001010101001111100010000111001100100101001011110011001011121111112121222212121211222122211121122221211122121211222111122222211211111111111111111111", "positions_angstrom": [[0.141, 0.357, 11.363], [8.175, 1.024, 9.399], [2.0, 5.786, 9.815], [2.651, 1.291, 7.422], [10.302, 9.7, 12.381], [4.656, 10.284, 16.001], [5.053, 5.57, 15.075], [8.625, 1.405, 6.313], [7.26, 7.755, 13.086], [2.862, 2.906, 7.353], [1.826, 6.92, 8.706], [10.411, 3.842, 6.263], [4.766, 8.45, 13.669], [6.499, 3.457, 7.586], [7.624, 4.631, 7.63], [4.256, 3.054, 6.431], [7.015, 5.874, 6.806], [8.949, 10.359, 5.89], [2.242, 8.701, 16.484], [7.37, 8.236, 5.765], [4.989, 1.159, 15.06], [3.783, 0.12, 7.46], [2.679, 4.374, 10.172], [3.461, 9.398, 6.429], [6.562, 8.088, 11.613], [7.291, 8.768, 8.971], [8.755, 1.414, 7.956], [6.041, 6.836, 15.275], [6.213, 8.139, 14.34], [7.808, 3.932, 10.491], [5.497, 1.19, 13.568], [3.243, 8.747, 13.116], [2.096, 7.242, 5.56], [6.136, 8.044, 8.081], [7.091, 1.838, 5.827], [3.364, 9.293, 11.488], [9.135, 4.276, 7.176], [0.604, 6.722, 6.047], [6.324, 7.329, 6.617], [3.176, 3.6, 8.811], [1.529, 3.518, 10.904], [2.726, 10.004, 14.053], [7.431, 2.335, 10.105], [7.843, 4.937, 9.194], [9.776, 2.42, 5.681], [7.579, 7.937, 10.324], [1.657, 8.33, 9.502], [1.421, 3.504, 6.846], [3.222, 7.095, 7.882], [0.098, 1.811, 12.17], [3.409, 7.758, 6.404], [8.639, 8.682, 8.012], [5.251, 5.314, 11.875], [4.869, 7.239, 5.896], [0.898, 5.964, 16.142], [10.0, 7.893, 5.782], [8.78, 8.806, 6.363], [1.527, 0.254, 10.444], [7.026, 10.352, 9.219], [6.606, 4.403, 11.509], [0.199, 3.435, 11.887], [5.484, 6.84, 11.381], [9.297, 3.886, 11.113], [5.224, 0.85, 7.235], [3.758, 9.966, 8.921], [5.817, 4.247, 15.618], [4.028, 4.557, 11.072], [0.204, 5.249, 5.426], [0.657, 6.54, 7.664], [2.565, 9.537, 10.09], [5.748, 2.313, 6.714], [9.373, 0.523, 10.318], [8.753, 2.343, 15.264], [5.968, 0.817, 18.563], [7.966, 2.47, 24.568], [6.547, 2.432, 20.917], [3.926, 4.22, 20.647], [0.491, 4.175, 20.0], [3.451, 7.949, 20.776], [2.3, 7.499, 13.179], [3.634, 6.06, 21.225], [2.716, 5.975, 24.562], [7.2, 7.77, 19.917], [10.408, 2.473, 24.511], [0.456, 10.182, 18.971], [7.968, 5.969, 24.563], [2.71, 9.474, 24.566], [10.362, 7.726, 22.554], [9.113, 7.722, 24.141], [8.161, 6.154, 18.79], [6.526, 9.47, 23.041], [1.083, 2.214, 20.654], [9.114, 0.719, 24.143], [0.76, 6.062, 20.827], [7.639, 4.217, 22.751], [6.73, 6.068, 20.929], [8.588, 4.962, 15.89], [3.86, 0.721, 24.141], [5.112, 0.72, 22.556], [7.641, 0.718, 22.755], [10.226, 9.476, 17.169], [5.113, 7.719, 22.554], [3.86, 7.723, 24.138], [3.862, 4.222, 24.143], [2.157, 0.618, 19.756], [1.632, 9.178, 20.955], [9.061, 3.581, 20.272], [1.277, 5.975, 23.035], [2.357, 6.848, 17.13], [10.461, 4.562, 18.154], [6.526, 5.969, 23.04], [7.64, 7.721, 22.753], [5.112, 4.22, 22.558], [10.364, 0.721, 22.555], [2.453, 4.262, 19.329], [10.409, 5.974, 24.508], [9.564, 6.158, 17.202], [2.925, 7.393, 19.001], [6.462, 9.494, 20.912], [2.39, 7.726, 22.747], [2.391, 0.724, 22.75], [7.499, 3.357, 17.964], [6.525, 2.467, 23.041], [6.53, 10.018, 17.161], [1.274, 9.475, 23.036], [8.49, 10.346, 17.451], [5.363, 0.785, 20.416], [10.404, 9.475, 24.51], [1.277, 2.474, 23.038], [2.715, 2.474, 24.567], [9.472, 7.939, 16.125], [3.832, 9.918, 20.186], [6.317, 8.422, 18.283], [8.947, 8.606, 20.178], [5.151, 9.47, 24.509], [9.113, 4.219, 24.138], [5.157, 2.47, 24.515], [5.159, 5.974, 24.514], [7.962, 9.47, 24.574], [2.391, 4.223, 22.751], [3.758, 2.043, 20.244], [7.359, 4.416, 19.768], [10.363, 4.22, 22.553], [0.246, 7.917, 20.195], [7.514, 3.404, 16.127], [0.678, 0.316, 15.931], [2.634, 0.823, 17.801], [0.63, 3.349, 15.526], [5.34, 4.427, 19.362], [0.352, 7.556, 18.239], [0.35, 4.304, 13.197], [2.572, 0.011, 15.943], [8.221, 0.378, 13.63], [4.95, 1.146, 11.195], [8.897, 0.983, 20.175], [4.882, 5.287, 13.456], [3.46, 1.803, 15.315], [6.906, 9.308, 15.189], [10.451, 7.11, 13.584], [6.221, 1.714, 16.005], [3.75, 5.799, 16.038], [4.27, 2.964, 17.602], [6.188, 9.622, 11.663]]}, "structure_after_r2SCAN": {"cell_angstrom": [10.5, 10.5, 30.0], "elements": "Si Si O O O O Si Si O Si Si Si O O Si O O O O O Si Si Si O Si Si O O Si Si O Si O O O O O Si Si O O O O O O O O O O O Si O Si O O O Si O O O Si O O O O O O O O Si Si O O O O O Hf Hf Hf O O O Hf O O O O O Hf O Hf O Hf O O O O Hf O O Hf O Hf Hf Hf O O Hf Hf O Hf O O O O O Hf O O O O O Hf Hf Hf O Hf O Hf O O O O O O Hf O O O O O Hf O Hf Ta O O Ba O O O Ta Ba Ba Ba O O O Ba O O Ba O", "tags": "1110111010001000001010101001111100010000111001100100101001011110011001011121111112121222212121211222122211121122221211122121211222111122222211211111111111111111111", "positions_angstrom": [[0.187, 0.323, 11.304], [8.184, 1.007, 9.395], [2.013, 5.791, 9.815], [2.651, 1.291, 7.422], [10.396, 9.628, 12.282], [4.816, 10.192, 15.812], [5.146, 5.457, 15.0], [8.625, 1.405, 6.313], [7.259, 7.592, 12.939], [2.862, 2.906, 7.353], [1.826, 6.92, 8.706], [10.411, 3.842, 6.263], [4.818, 8.321, 13.553], [6.499, 3.457, 7.586], [7.624, 4.631, 7.63], [4.256, 3.054, 6.431], [7.015, 5.874, 6.806], [8.949, 10.359, 5.89], [2.489, 8.574, 16.289], [7.37, 8.236, 5.765], [5.139, 1.047, 14.859], [3.783, 0.12, 7.46], [2.654, 4.356, 10.16], [3.461, 9.398, 6.429], [6.542, 7.957, 11.496], [7.291, 8.768, 8.971], [8.755, 1.414, 7.956], [6.09, 6.755, 15.195], [6.266, 8.019, 14.212], [7.798, 3.9, 10.469], [5.646, 1.044, 13.364], [3.301, 8.618, 12.988], [2.096, 7.242, 5.56], [6.136, 8.044, 8.081], [7.091, 1.838, 5.827], [3.387, 9.202, 11.389], [9.135, 4.276, 7.176], [0.604, 6.722, 6.047], [6.324, 7.329, 6.617], [3.176, 3.6, 8.811], [1.47, 3.473, 10.781], [2.812, 9.909, 13.868], [7.431, 2.312, 10.071], [7.843, 4.937, 9.194], [9.776, 2.42, 5.681], [7.628, 7.858, 10.257], [1.615, 8.346, 9.442], [1.421, 3.504, 6.846], [3.222, 7.095, 7.882], [0.128, 1.766, 12.118], [3.409, 7.758, 6.404], [8.639, 8.682, 8.012], [5.236, 5.236, 11.817], [4.869, 7.239, 5.896], [1.013, 5.932, 15.796], [10.0, 7.893, 5.782], [8.78, 8.806, 6.363], [1.563, 0.262, 10.38], [7.026, 10.352, 9.219], [6.591, 4.328, 11.479], [0.198, 3.384, 11.823], [5.469, 6.722, 11.224], [9.281, 3.837, 11.09], [5.224, 0.85, 7.235], [3.758, 9.966, 8.921], [5.976, 4.151, 15.458], [3.987, 4.475, 11.073], [0.204, 5.249, 5.426], [0.657, 6.54, 7.664], [2.561, 9.513, 10.049], [5.748, 2.313, 6.714], [9.385, 0.489, 10.293], [8.963, 2.226, 15.051], [6.149, 0.771, 18.27], [8.269, 2.413, 24.287], [6.846, 2.368, 20.625], [4.194, 4.153, 20.392], [0.748, 4.122, 19.72], [3.711, 7.926, 20.522], [2.387, 7.351, 13.012], [4.001, 6.031, 20.857], [3.019, 5.918, 24.28], [7.498, 7.673, 19.68], [10.711, 2.416, 24.229], [0.724, 9.998, 18.709], [8.271, 5.912, 24.282], [3.012, 9.417, 24.284], [10.664, 7.668, 22.273], [9.415, 7.665, 23.859], [8.335, 6.045, 18.486], [6.828, 9.413, 22.759], [1.338, 2.138, 20.339], [9.416, 0.662, 23.861], [1.021, 5.986, 20.554], [7.942, 4.159, 22.47], [7.04, 5.965, 20.67], [8.726, 4.862, 15.589], [4.163, 0.664, 23.86], [5.415, 0.663, 22.275], [7.944, 0.66, 22.473], [10.361, 9.348, 16.941], [5.415, 7.662, 22.272], [4.163, 7.666, 23.856], [4.165, 4.165, 23.861], [2.414, 0.533, 19.524], [1.921, 9.19, 20.72], [9.344, 3.491, 19.958], [1.579, 5.918, 22.753], [2.393, 6.715, 16.948], [10.752, 4.557, 17.859], [6.829, 5.912, 22.758], [7.943, 7.664, 22.471], [5.415, 4.163, 22.276], [10.666, 0.664, 22.274], [2.721, 4.207, 19.065], [10.712, 5.917, 24.226], [9.666, 6.067, 16.898], [2.788, 7.419, 18.879], [6.799, 9.46, 20.632], [2.693, 7.668, 22.465], [2.694, 0.667, 22.468], [7.772, 3.225, 17.716], [6.828, 2.41, 22.76], [6.688, 9.891, 16.968], [1.576, 9.417, 22.754], [8.652, 10.228, 17.262], [5.635, 0.72, 20.143], [10.707, 9.417, 24.229], [1.58, 2.416, 22.756], [3.018, 2.417, 24.285], [9.557, 7.857, 15.845], [4.143, 9.826, 19.862], [6.5, 8.31, 18.094], [9.274, 8.441, 19.827], [5.454, 9.413, 24.227], [9.416, 4.161, 23.857], [5.46, 2.413, 24.233], [5.461, 5.917, 24.232], [8.264, 9.413, 24.292], [2.694, 4.166, 22.47], [4.012, 1.955, 20.015], [7.601, 4.295, 19.521], [10.666, 4.162, 22.271], [0.634, 7.861, 19.849], [7.698, 3.279, 15.893], [0.83, 0.186, 15.748], [2.813, 0.77, 17.572], [0.831, 3.264, 15.365], [5.596, 4.306, 19.092], [0.472, 7.438, 17.888], [0.416, 4.274, 13.097], [2.722, -0.107, 15.76], [8.316, 0.289, 13.508], [4.95, 1.064, 11.085], [9.189, 0.877, 19.919], [4.899, 5.226, 13.39], [3.614, 1.686, 15.081], [7.022, 9.189, 14.999], [10.517, 6.995, 13.42], [6.407, 1.622, 15.736], [3.843, 5.607, 15.966], [4.428, 2.893, 17.364], [6.119, 9.469, 11.494]]}, "run_times": ["melt and quench of 2 cells with the learned potential PET-MAD, 64 runs (163 atoms): 2,052 to 5,131 s each on 4 vCPUs (AMD EPYC, Intel Xeon).", "r²SCAN relaxation, 128 runs (163 atoms): 124 to 1,197 s each on 16 vCPUs (AMD EPYC, Intel Xeon).", "HSE06 single point, 4 runs (163 atoms): 412 to 1,347 s each on 16 vCPUs (AMD EPYC, Intel Xeon)."]}